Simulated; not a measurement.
{"formula": "RbErSnTe3", "space_group": "P2_1/m", "property": "refractive index and optical absorption", "method": {"name": "r²SCAN+rVV10 by independent particles, moved to HSE06's gap, without excitons, local fields, phonons or spin–orbit coupling", "program": "our DFT code", "known_error": "We have no test with 4f electrons held in the core, and in our tests on 54 other crystals with direct gaps over 1.2 eV, it missed the refractive index measured below the gap by 3% on average."}, "notes": ["If p, d or f levels of Te form a band edge, spin–orbit coupling mixes them, which can brighten a weak or forbidden transition, though not one that parity forbids, and can shrink the spread between polarisations. The 4f electrons of Er are held in the core, so every transition from or to them is missing, and the real crystal can absorb light below these onsets.", "The onsets share the error of HSE06's gap. In our tests on six semiconductors with 4f electrons in the core, HSE06's gap was narrower than the measured one, mostly an edge of absorption, by 0.35 eV on average and by up to 0.6.", "The remaining notes are on the crystal's structure and ground state.", "Er is calculated as trivalent, with its 4f electrons held in the core, so their moment and levels are left out. Its PAW file is pslibrary's, regenerated with an added f projector that was set by agreement with VASP.", "Without spin–orbit coupling, a narrow gap in r²SCAN+rVV10 of a compound of Sb, Te, Hg or Tl can be too wide as well as too narrow.", "The ground state's values with spin–orbit coupling are our DFT code's without it, plus the changes that VASP finds in r²SCAN, since our DFT code can't add it with our PAW files that hold 4f electrons in the core."], "caution": "Some of these results are doubtful; see the notes after them.", "structure": {"cell": {"a": 9.378, "b": 4.377, "c": 11.643, "beta": 109.35}, "sites": [["Rb", "2e", 0.2201, 0.25, 0.2687], ["Er", "2e", 0.6316, 0.25, 0.1564], ["Sn", "2e", 0.1291, 0.25, 0.5533], ["Te", "2e", 0.1226, 0.25, 0.795], ["Te", "2e", 0.6045, 0.25, 0.8914], ["Te", "2e", 0.6506, 0.25, 0.4276]], "relaxed_in": "r²SCAN+rVV10", "starting_structure": "a calculated one from the Alexandria database"}, "values": {"refractive_index_at_long_wavelengths": 2.88, "electronic_permittivity": 8.37, "refractive_index_at_589_nm": 3.19, "refractive_index_at_589_nm_by_polarisation": {"along b": 3.44, "at 15° from c": 2.93, "at 34° from a": 3.19}, "birefringence_at_long_wavelengths": 0.59, "birefringence_at_589_nm": 0.503, "abbe_number": null, "onset_of_direct_absorption_at_1_per_μm_eV": 1.45, "onset_above_band_gap_eV": 0.12, "onset_of_direct_absorption_at_10_per_μm_eV": 1.8, "direct_absorption_at_589_nm_per_μm": 20, "efficiency_of_an_ideal_solar_cell_0.5_μm_thick_by_direct_absorption_percent": 29.2}, "ground_state": {"method": "r²SCAN+rVV10", "program": "our DFT code", "energy_above_hull_meV_per_atom": 20, "magnetic_order_without_4f_moments": "none"}, "notes_on_the_results": {"notes": ["Every transition is moved up by 0.23 eV, which makes the least direct gap 1.38 eV, as in HSE06. The band gap in HSE06 is 1.33 eV, and without phonons nothing is absorbed between the two.", "The transition across r²SCAN+rVV10's least direct gap, at Γ, is weak: its Kane energy 2|p|²/m is 0.44 eV, as a mean over polarisations. The first transition at that point whose mean Kane energy is 1 eV or more lies 0.59 eV higher.", "Some polarisation reaches 1 per μm at 1.39 eV, and at 2.29 eV all of them do, a spread of 0.89 eV. The first polarisation lies perpendicular to the bc plane and the last along c, 90° apart.", "Up to 8 eV, the mean ε₂, smoothed by 0.1 eV, has peaks of 6.0 at 2.0 eV, 12 at 3.4 eV and 8.5 at 5.4 eV.", "Light of 589 nm lies above the direct gap, so the index there is the real part of a complex one, which we haven't tested and which can change fast with the wavelength. The mean index doesn't rise from 656 nm to 486, where it is 3.44 and 3.31, so it has no Abbe number.", "The mean indices, the absorption, its onsets and the efficiency are from n and k averaged over the three principal polarisations, whose permittivities are the eigenvalues of the complex tensor. The electronic permittivity is the mean of those eigenvalues in the static limit, and so needn't be the mean index squared. At 589 nm the three polarisations have indices of 2.94, 3.19 and 3.44, and coefficients 4πk/λ of 0.63, 5.1 and 53 per μm. The onsets that are given for single polarisations are for linear ones, which needn't be these. Where the polarisations differ much, a real film or powder can be far from their mean, depending on its grains' size and orientation.", "Sunlight (AM1.5G) offers 35.2 mA/cm² above the band gap of 1.33 eV, of which a film 500 nm thick on a mirror, with no reflection at its front, absorbs 30.8 by direct transitions. With only the radiative loss of a perfect absorber with that gap, a film's efficiency would be 29.2%.", "Spin–orbit coupling, which is left out, narrows the least direct gap by an estimated 0.13 eV, and may move the onsets by as much."]}, "run_times": {"this_property": ["Our DFT code, HSE06 single point with band energies (12 atoms, 48 k-points, bands at 4 k-points): 4.8 min on 32 vCPUs (Intel Xeon).", "Our DFT code, r²SCAN+rVV10 single point with independent-particle optics (12 atoms, 48 k-points, 168 bands, k·p interpolation between the k-points): 3.0 min on 4 vCPUs (Intel Xeon).", "Our DFT code, r²SCAN+rVV10 single point with independent-particle optics (12 atoms, 48 k-points, 1 k-point for the optics, 31 empty bands): 84 s on 4 vCPUs (Intel Xeon).", "Together these used 2.9 vCPU-hours."]}}